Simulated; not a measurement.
{"formula": "NaF", "space_group": "Fm-3m", "property": "the optical frequencies, with the atoms that move in each", "method": {"name": "lattice dynamics at Γ, starting from the crystal as relaxed in SCAN", "program": "VASP 6.6.1", "run_in": "SCAN", "as_run": ["VASP calculated the vibrations at Γ from displacements in SCAN, for the relaxed crystal."], "in_general": "The harmonic frequencies at the zone centre of the primitive cell are calculated in the ground state's own method and magnetic order, for a metal or an insulator. They leave out the longitudinal shift, anharmonicity and the rest of the zone, so they can't show that a crystal is stable. Against 15 or more crystals' measurements, r²SCAN's and HSE06's highest frequency was typically 2 or 3% off, more if soft. Our DFT code gives the force constants, or VASP the forces on displaced atoms, from which our own scripts take them. The scripts impose the crystal's symmetry and the acoustic sum rule, and find the modes."}, "notes": ["VASP calculated the vibrations at Γ from displacements in SCAN, for the relaxed crystal."], "structure": {"cell": {"a": 4.543}, "sites": [["Na", "4a", 0, 0, 0], ["F", "4b", 0.5, 0.5, 0.5]], "relaxed_in": "SCAN", "starting_structure": "a measured one from the Crystallography Open Database"}, "values": {"lowest_optical_vibration_at_Γ_in_cm⁻¹": 276, "highest_vibration_at_Γ_without_the_longitudinal_shift_in_cm⁻¹": 276}, "notes_on_the_results": {"notes": ["Optical vibrations at Γ in cm⁻¹: 276 (×3). Its kinetic energy is 55% F and 45% Na. In a polar crystal these are the transverse frequencies.", "Each element's frequency in cm⁻¹, if one of its atoms moved in every primitive cell, all in step, with the other atoms held, as a root mean square over sites and directions: Na 185 and F 204. That leaves out the forces between an atom and its own copies, the nearest 3.2 Å away, so an atom that moved alone could be far faster. The root mean square of all the frequencies at Γ, with the three acoustic ones as zero, is 195 cm⁻¹."]}, "run_times": {"this_calculation": ["VASP, SCAN forces in one displaced cell for Γ phonons, 4 runs (2 atoms, 7×7×7 k-mesh): 19 to 21 s each on 16 vCPUs (AMD EPYC), summing to 78 s."]}}